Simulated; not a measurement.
{"formula": "BiWO4F", "space_group": "C2/m", "property": "refractive index and optical absorption", "method": {"name": "r²SCAN with spin–orbit coupling, by independent particles, with the shift that would give HSE06's gap without the coupling, and without excitons, local fields or phonons", "program": "dft", "known_error": "In our tests it missed 15 measured gaps of compounds of Tl, Pb or Bi by 0.4 eV on average, mostly too low, and eight refractive indices were 4% too high."}, "notes": ["Each transition is smeared by 0.1 eV, which limits how well an onset is placed.", "The onsets share the error of HSE06's gap. In our tests on 35 oxides of early transition metals to which it gave over 4 eV, HSE06's gap was always wider than the measured one, mostly an edge of absorption, by 1.0 eV on average.", "The remaining notes are on the crystal's structure and ground state.", "With spin–orbit coupling a gap in r²SCAN is usually too narrow, so it needn't be nearer the real one than the gap without."], "structure": {"cell": {"a": 9.812, "b": 7.468, "c": 7.184, "beta": 107.96}, "sites": [["Bi", "4i", 0.2009, 0, 0.1318], ["W", "4i", 0.3493, 0, 0.7108], ["O", "4i", 0.25, 0, 0.4574], ["O", "4i", 0.4665, 0, 0.2572], ["O", "8j", 0.1946, 0.3103, 0.1673], ["F", "4i", 0.0105, 0, 0.8266]], "relaxed_in": "r²SCAN", "starting_structure": "a calculated one from the Alexandria database"}, "values": {"refractive_index_at_long_wavelengths": 1.92, "electronic_permittivity": 3.68, "refractive_index_at_589_nm": 1.97, "refractive_index_at_589_nm_by_polarisation": {"at 27° from c": 1.95, "at 45° from a": 1.97, "along b": 1.97}, "birefringence_at_long_wavelengths": 0.017, "birefringence_at_589_nm": 0.023, "abbe_number": 27, "onset_of_direct_absorption_at_1_per_μm_eV": 4.92, "onset_above_band_gap_eV": 0.1, "onset_of_direct_absorption_at_10_per_μm_eV": 5.01, "direct_absorption_at_589_nm_per_μm": 0, "efficiency_of_an_ideal_solar_cell_0.5_μm_thick_by_direct_absorption_percent": 0.0}, "ground_state": {"method": "r²SCAN", "program": "dft", "energy_above_hull_meV_per_atom": 41, "magnetic_order": "none"}, "notes_on_the_results": {"notes": ["Every transition is moved up by 0.88 eV, which without the coupling would make the least direct gap 5.51 eV, as in HSE06. The coupling narrows r²SCAN's least direct gap by 0.59 eV, to 4.04 eV, which the shift makes 4.92 eV. It narrows r²SCAN's band gap by 0.57 eV, and the same change turns the 5.38 eV in HSE06 into 4.82 eV.", "All polarisations reach 1 per μm together, at 4.92 eV.", "Up to 12 eV, the mean ε₂, smoothed by 0.1 eV, has peaks of 5.2 at 6.8 eV and 5.0 at 8.8 eV.", "Without the coupling, by the same functional and shift, absorption would reach 1 per μm at 5.51 eV, which is 0.13 eV above its band gap of 5.38 eV; the spread between polarisations would be 0.10 eV; the index at 589 nm would be 1.94; the Abbe number would be 30.9; a film's efficiency would be 0.0%.", "The remaining notes are on the crystal's structure and ground state.", "Without spin–orbit coupling, a wide gap in r²SCAN of an oxide of Bi is typically within about 10% of the measured edge of absorption."]}, "run_times": {"this_property": ["r²SCAN single point (14 atoms, 45 k-points): 9 s on 4 vCPUs (AMD EPYC).", "HSE06 single point with band energies (14 atoms, 3×3×3 k-mesh, bands at 8 k-points): 16 s on 16 vCPUs (AMD EPYC).", "r²SCAN+SOC single point with band energies (14 atoms, 45 k-points, with a search for the band edges over many further k-points): 15 s on 16 vCPUs (AMD EPYC).", "r²SCAN+SOC single point with independent-particle optics (14 atoms, 48 k-points, 1,296-point k-mesh for the optics, 240 bands): 7.2 min on 16 vCPUs (AMD EPYC).", "r²SCAN single point with independent-particle optics (14 atoms, 48 k-points, 1,296-point k-mesh for the optics, 120 bands): 56 s on 16 vCPUs (AMD EPYC).", "r²SCAN single point with independent-particle optics (14 atoms, 75 k-points, 120 bands, k·p interpolation between the k-points): 66 s on 4 vCPUs (AMD EPYC).", "Together these used 2.4 vCPU-hours."]}}